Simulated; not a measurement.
{"formula": "SrLa2Se4", "space_group": "Fd-3m", "property": "refractive index and optical absorption", "method": {"name": "r²SCAN+rVV10 by independent particles, moved to HSE06's gap, without excitons, local fields, phonons or spin–orbit coupling", "program": "dft", "known_error": "In our tests on 54 crystals with direct gaps over 1.2 eV, it missed the refractive index measured below the gap by 3% on average, while Abbe numbers were about a quarter too high, and absorption near the edge was often only half the measured."}, "notes": ["r²SCAN+rVV10 misplaces the f levels of La, so the transitions from or to them are unreliable.", "The onsets share the error of HSE06's gap. In our tests on 150 semiconductors to which it gave 1 to 4 eV, HSE06 missed the measured gap by 0.3 eV on average, and was up to about 1 eV too narrow in ionic ones.", "The remaining notes are on the crystal's structure and ground state.", "The gap in r²SCAN+rVV10 is typically 20 to 30% too narrow, by our tests."], "caution": "The crystal's structure or ground state is in some doubt; see the notes after the results.", "structure": {"origin_choice": 2, "cell": {"a": 12.594}, "sites": [["Sr", "8a", 0.125, 0.125, 0.125], ["La", "16d", 0.5, 0.5, 0.5], ["Se", "32e", 0.2615, 0.2615, 0.2615]], "relaxed_in": "r²SCAN+rVV10", "starting_structure": "a guess, made by putting other elements into a known structure and scaling its cell"}, "values": {"refractive_index_at_long_wavelengths": 2.25, "electronic_permittivity": 5.07, "refractive_index_at_589_nm": 2.39, "abbe_number": 11, "onset_of_direct_absorption_at_1_per_μm_eV": 3.29, "onset_above_band_gap_eV": 0.21, "onset_of_direct_absorption_at_10_per_μm_eV": 3.43, "direct_absorption_at_589_nm_per_μm": 0, "efficiency_of_an_ideal_solar_cell_0.5_μm_thick_by_direct_absorption_percent": 2.4}, "ground_state": {"method": "r²SCAN+rVV10", "program": "dft", "energy_above_hull_meV_per_atom": 153, "magnetic_order": "none"}, "notes_on_the_results": {"notes": ["Every transition is moved up by 0.43 eV, which makes the least direct gap 3.16 eV, as in HSE06. The band gap in HSE06 is 3.08 eV, and without phonons nothing is absorbed between the two.", "The transition across r²SCAN+rVV10's least direct gap, at Γ, is weak: its Kane energy 2|p|²/m is 0.31 eV, as a mean over polarisations. Several states lie at each end, and the Kane energy is summed over those at one end. The first transition at that point whose mean Kane energy is 1 eV or more lies 0.19 eV higher.", "Up to 10 eV, the mean ε₂, smoothed by 0.1 eV, has peaks of 8.2 at 4.6 eV and 8.4 at 6.4 eV.", "Sunlight (AM1.5G) offers 1.5 mA/cm² above the band gap of 3.08 eV, of which a film 500 nm thick on a mirror, with no reflection at its front, absorbs 0.9 by direct transitions. With only the radiative loss of a perfect absorber with that gap, a film's efficiency would be 2.4%.", "The remaining notes are on the crystal's structure and ground state.", "The crystal lies 153 meV per atom above another structure of this formula, one from the Materials Project in space group I-42d."]}, "run_times": {"this_property": ["HSE06 single point with band energies (14 atoms, 3×3×3 k-mesh, bands at 3 k-points): 41 s on 16 vCPUs (AMD EPYC).", "r²SCAN+rVV10 single point with independent-particle optics (14 atoms, 4×4×4 k-mesh, 239 bands, k·p interpolation between the k-points): 80 s on 4 vCPUs (AMD EPYC).", "r²SCAN+rVV10 single point with independent-particle optics (14 atoms, 4×4×4 k-mesh, 1 k-point for the optics, 92 empty bands): 40 s on 4 vCPUs (AMD EPYC).", "Together these used 19 vCPU-minutes."]}}